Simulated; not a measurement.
{"formula": "CaAg(SeO3)2", "space_group": "C2/c", "property": "altermagnetism and spin splitting", "method": {"name": "r²SCAN", "program": "dft", "known_error": "Its classing of a given order agreed with a second analysis for all 137 antiferromagnets in our tests, so it is as sure as the calculated order and structure."}, "notes": ["These values belong to the calculated collinear order, which may well not be the real one, and another order would have others.", "In the calculated order, spins are opposed in half of the Ag–Ag pairs at 4.69 Å and in all at 5.32 Å. The real crystal's pattern can be another.", "The remaining notes are on the crystal's structure and ground state.", "r²SCAN can choose the wrong magnetic order, or give one to a crystal that really has none."], "caution": "The crystal's structure or ground state is in some doubt; see the notes after the results.", "values": {"is_altermagnet": false, "largest_spin_moment_within_a_sphere_μB": 0.44, "best_other_order_less_best_altermagnet_meV_per_magnetic_atom": -12}, "structure": {"cell": {"a": 7.729, "b": 5.315, "c": 14.803, "beta": 91.59}, "sites": [["Ag", "4a", 0, 0, 0], ["Ca", "4e", 0, 0.0668, 0.25], ["Se", "8f", 0.1369, 0.4994, 0.1076], ["O", "8f", 0.0324, 0.2179, 0.621], ["O", "8f", 0.038, 0.2958, 0.4035], ["O", "8f", 0.202, 0.4295, 0.2128]], "relaxed_in": "r²SCAN", "starting_structure": "a calculated one from the Open Quantum Materials Database"}, "ground_state": {"method": "r²SCAN", "program": "dft", "energy_above_hull_meV_per_atom": 64, "magnetic_order": "antiferromagnetic"}, "notes_on_the_results": {"notes": ["It isn't an altermagnet, since a translation takes one spin's atoms to the other's, which makes the two spins' bands the same at every k-point. Of the orders that were searched, the best altermagnet lies 12 meV per Ag higher. That compares the best order of each sort on the structure and k-points of the search's rougher runs, and so leaves out what each gains by relaxing.", "The remaining notes are on the crystal's structure and ground state.", "Without a U, the gap in r²SCAN of a compound with moments on an open d shell can be several times too narrow."]}}